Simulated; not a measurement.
{"formula": "C5H4N4O", "space_group": "P2_1/c", "property": "relaxed structure and formation energy", "method": {"name": "r²SCAN+rVV10", "program": "dft", "known_error": "On molecular and organic crystals with hydrogen in our tests, none with a Hubbard U, it put 14 formation energies 0.1 eV per atom below their measured enthalpies, and made volumes 5% too small, on average. Its competing phases and elements may have used any of our builds. Put on one zero, their energies agreed within 0.13 meV per atom in nine of ten, but about one magnetic run in fifty ended in another state."}, "notes": ["The hull is built from a list of measured and predicted phases of these elements, in the same method. Most of those were relaxed by a learned potential and then loosely by DFT, which in a few left the potential's cell as it was.", "The formation energy leaves out zero-point energy, which matters with so much hydrogen.", "The cohesive energy is relative to free atoms, and not to free molecules.", "An organic compound can lie far above the hull and still keep, since its bonds change only over high barriers.", "The groups are judged by their atoms' distances, and leave out bonds to metals.", "A label such as C1 counts that element's sites, in the structure's order.", "The formation energy is relative to graphite, H₂ molecules, O₂ molecules and N₂ molecules.", "In a crystal of molecules, the gap in r²SCAN+rVV10 was typically 35 to 45% narrower than by G₀W₀ in our tests."], "structure": {"cell": {"a": 3.67, "b": 20.728, "c": 6.986, "beta": 95.22}, "sites": [["C", "4e", 0.0481, 0.0867, 0.0902], ["C", "4e", 0.0926, 0.0557, 0.2661], ["C", "4e", 0.1909, 0.1488, 0.0662], ["C", "4e", 0.2862, 0.0901, 0.4143], ["C", "4e", 0.415, 0.1519, 0.3746], ["H", "4e", 0.0203, 0.5082, 0.2111], ["H", "4e", 0.1031, 0.5646, 0.5328], ["H", "4e", 0.1505, 0.1723, 0.9275], ["H", "4e", 0.3948, 0.7412, 0.3589], ["O", "4e", 0.2228, 0.7256, 0.9179], ["N", "4e", 0.3871, 0.0761, 0.6033], ["N", "4e", 0.3761, 0.1825, 0.206], ["N", "4e", 0.4162, 0.6713, 0.955], ["N", "4e", 0.4318, 0.6253, 0.8207]], "relaxed_in": "r²SCAN+rVV10", "before_relaxation": {"source": "a measured one from the Crystallography Open Database", "space_group": "P2_1/c", "cell": {"a": 3.749, "b": 20.888, "c": 7.098, "beta": 96.26}, "sites": [["C", "4e", 0.0499, 0.0879, 0.0927], ["C", "4e", 0.0884, 0.0569, 0.2652], ["C", "4e", 0.1971, 0.1493, 0.0718], ["C", "4e", 0.28, 0.0907, 0.4144], ["C", "4e", 0.4126, 0.1515, 0.3779], ["H", "4e", 0.017, 0.5148, 0.214], ["H", "4e", 0.081, 0.5695, 0.517], ["H", "4e", 0.169, 0.1691, 0.954], ["H", "4e", 0.383, 0.7458, 0.364], ["O", "4e", 0.2237, 0.7239, 0.9112], ["N", "4e", 0.3745, 0.076, 0.6025], ["N", "4e", 0.3809, 0.1825, 0.2113], ["N", "4e", 0.4223, 0.67, 0.9515], ["N", "4e", 0.443, 0.6244, 0.8192]]}}, "values": {"formation_energy_eV_per_atom": 0.072, "energy_above_hull_meV_per_atom": 407, "cohesive_energy_eV_per_atom": 4.92, "band_gap_eV": 3.28, "gap_is_direct": false, "least_direct_gap_eV": 3.41, "density_g_per_cm3": 1.71, "volume_Å3_per_atom": 9.45, "magnetic_order": "none", "covalent_groups_of_non_metals_per_formula_unit": {"C5H4N4O": 1}, "dimensions_of_bonding": 0, "is_polar": false, "nearest_neighbours_Å": {"H–O": 1.04, "C–H": 1.08, "N–N": 1.3, "C–N": 1.33}, "neighbours": {"C1 and C2": "1 H at 1.08 to 1.09 Å and 2 C at 1.38 to 1.41 Å (C–C–C 116 to 121°)", "C3": "1 H at 1.08 Å, 1 N at 1.33 Å and 1 C at 1.41 Å (N–C–C 124°)", "C4": "1 N at 1.37 Å and 2 C at 1.40 Å", "C5": "2 N at 1.33 and 1.35 Å and 1 C at 1.40 Å", "H1, H2 and H3": "1 C at 1.08 to 1.09 Å", "H4": "1 O at 1.04 Å, facing 1 N at 1.57 Å (O–H···N 170°)", "O": "1 H at 1.04 Å and 1 N at 1.34 Å", "N1": "1 N at 1.30 Å and 1 C at 1.37 Å (N–N–C 108°)", "N2": "2 C at 1.33 Å (114° apart)", "N3": "1 N at 1.34 Å, 1 O at 1.34 Å and 1 C at 1.35 Å", "N4": "2 N at 1.30 and 1.34 Å (109° apart)"}, "lowest_mixture_of_other_formulas": [{"formula": "NH4CH2O2N", "space_group": "Ibam", "share_of_atoms": 0.393, "formation_energy_eV_per_atom": -0.731, "structure_is_from": "the Materials Project"}, {"formula": "C", "share_of_atoms": 0.286}, {"formula": "C3H6N6", "space_group": "P2_1/c", "share_of_atoms": 0.179, "formation_energy_eV_per_atom": -0.23}, {"formula": "N2", "space_group": "P4_2/mnm", "share_of_atoms": 0.143, "formation_energy_eV_per_atom": -0.047, "structure_is_from": "the Materials Project"}], "energy_above_that_mixture_meV_per_atom": 407}, "measured": ["The calculation began from the structure of COD 2100525 (doi:10.1107/S0108768106012584).", "Measured: volume 10.12 Å³/atom (292 K, diffraction)."], "notes_on_the_results": {"notes": ["DFT reaches this structure both by itself and after a learned potential has taken the relaxation's first steps. No distortion of lower symmetry was looked for, except any that an order of spins or orbitals brings, so the crystal may be unstable against one.", "The strongest bonds, judged by their lengths, form separate C₅H₄ON₄ groups, and the shortest contact between those is H–N at 1.57 Å. Between atoms other than H it is O–N at 2.60 Å.", "Another structure of this formula, a measured one (COD 2214388) in space group P2_1/c too, made of separate C₅H₄ON₄ molecules whose atoms are bonded differently, lies 272 meV per atom below the crystal. That structure has a formation energy of −0.200 eV per atom and 9.6 Å³ per atom, and is listed with 56 atoms in its primitive cell. On its own mesh of k-points, that structure's gap is 3.8 eV in r²SCAN+rVV10.", "No moments survive from a start with parallel spins.", "The band gap is indirect, from a point near k = (0.4, 0, 0.36) to Γ. The least direct gap lies at a point near k = (0.5, 0.25, 0). Here k is in the reciprocal axes of the conventional cell."]}, "run_times": {"relaxation_and_ground_state": ["The learned potential PET-MAD, first guess at the structure, which DFT may not use (56 atoms): 32 s on 4 vCPUs (Intel Xeon).", "r²SCAN+rVV10 single point, 2 runs (56 atoms, 18 k-points, spin-polarised): 10 to 13 s each on 16 vCPUs (AMD EPYC).", "r²SCAN+rVV10 relaxation, 5 runs (56 atoms): from 9 s (18 k-points, 2 steps) to 51 s (18 k-points, 15 steps) on 16 vCPUs, summing to 2.0 min.", "r²SCAN+rVV10 single point with band energies, 3 runs (56 atoms, 18 k-points): from 11 s (bands at 10 k-points) to 18 s (bands at 60 k-points) on 16 vCPUs, summing to 41 s.", "Together these used 51 vCPU-minutes."]}}